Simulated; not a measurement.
{"formula": "Ca2AgGa7", "space_group": "P4mm", "property": "optical response and colour of a metal", "method": {"name": "r²SCAN", "program": "dft", "known_error": "In our tests on 21 metals, its reflectance near 633 nm missed the measured one by 4 percentage points in the median, but by 19 to 28 in copper, TiN and AuAl₂, and in an earlier test by 38 in VN."}, "notes": ["The spectrum is that of independent particles, without local fields or spin–orbit coupling. The free electrons' damping isn't calculated, but taken as 0.1 eV. The transitions between bands are smeared by 0.1 eV, and their lifetimes, which would smooth peaks and dips, are left out.", "A reflectance is a flat surface's at normal incidence, and the colour is that of its mirror reflection in daylight. They and ε are means over polarisations. The film is free-standing and has that mean ε, and the sunlight is AM1.5G. The sphere is far smaller than the wavelength, and a value for a range is a mean over photon energy.", "The lowest plasmon is taken as the first energy at which ε₁ rises through zero with an ε₂ under 2, or under 5 if that zero is sharp. The strongest peak of energy loss can lie far higher. Over 8 eV ε₁ often grazes zero, so the plasmon can be many eV wide, and another zero could have counted. Its energy hasn't been tested against measurement."], "values": {"unscreened_plasma_energy_of_free_electrons_eV": 5.14, "least_unscreened_plasma_energy_over_polarisations_eV": 1.62, "polarisation_of_plasmon_and_onset": "across c", "lowest_plasmon_eV": 13.03, "interband_onset_eV": null, "reflectance_percent": {"450 nm": 62, "550 nm": 59, "633 nm": 62, "650 nm": 63}, "permittivity_at_633_nm": {"ε1": -2.6, "ε2": 31}, "interband_ε2": {"0.5 eV": 20, "0.75 eV": 25, "1 eV": 19, "1.25 eV": 20, "1.5 eV": 26, "2 eV": 29, "3 eV": 20, "5 eV": 5.4}, "plasmonic_quality_−ε1/ε2_at_633_nm": 0.08, "colour_CIELAB": {"L*": 82, "a*": 2, "b*": -2, "C*": 3}, "sunlight_absorbed_by_an_opaque_piece_percent": 37, "daylight_through_a_10_nm_film_percent": 15, "width_of_hyperbolic_range_eV": 0.51, "absorption_of_a_small_sphere_in_water_um2_per_um3": {"400 to 700 nm": 10, "700 to 1350 nm": 4.5}, "mean_interband_ε2_from_800_to_2500_nm": 22}, "structure": {"cell": {"a": 4.193, "c": 11.271}, "sites": [["Ca", "1a", 0, 0, 0], ["Ca", "1b", 0.5, 0.5, 0.4992], ["Ag", "1a", 0, 0, 0.3866], ["Ga", "1a", 0, 0, 0.6119], ["Ga", "1b", 0.5, 0.5, 0.1067], ["Ga", "1b", 0.5, 0.5, 0.8877], ["Ga", "2c", 0.5, 0, 0.2431], ["Ga", "2c", 0.5, 0, 0.7512]], "relaxed_in": "r²SCAN", "starting_structure": "a guess, made by putting other elements into another crystal's structure, and relaxing or resizing it with learned potentials"}, "ground_state": {"method": "r²SCAN", "program": "dft", "energy_above_hull_meV_per_atom": 3, "magnetic_order": "none"}, "notes_on_the_results": {"notes": ["The free electrons' plasma energy is 5.14 eV (6.2 across c and 1.6 along c). The plasmon is given for light polarised across c, where the crystal conducts best. That polarisation's ε₁ first rises through zero at 1.37 eV, but with an ε₂ of 17 that is too damped to count as a plasmon. The lowest zero that is sharp, or has little loss, is the plasmon at 13.03 eV.", "Up to 8 eV, the mean ε₂ of the transitions between bands has a local peak of 37 at 1.8 eV. For light polarised across c, the ε₂ of the transitions between bands is already over 1 at 0.3 eV, the lowest energy that is looked at, so no onset is given. A clear window, in which it stays under 1 just above the plasmon, is looked for only where the plasmon lies under 5 eV.", "At 633 nm, by axis, ε is −6.6 + 31i across c and 5.5 + 32i along c. Depending on the polarisation, it reflects 64% across c and 59% along c, a contrast of 6 points by the unrounded values.", "Between 0.5 and 5 eV, a small sphere of it in water absorbs with its most prominent peak at 1.36 eV, where its cross-section for each volume is 6.2 μm² per μm³ and ε is −0.63 + 17i for the polarisation that absorbs most. By 5 eV that cross-section has risen further, to 76. The sphere's plasmon needs ε₁ near −3.5 and a small ε₂.", "From 0.39 eV to 0.90 eV the crystal is hyperbolic: ε₁ is negative for one polarisation and positive for another, and in both larger in size than ε₂. The loss matters least at 0.64 eV, where ε is −74 + 42i across c and 36 + 21i along c. Its lower end is set by the positive ε₁, and just beyond it ε is 21 + 22i along c. Its upper end is set by the positive ε₁, and just beyond it ε is 30 + 31i along c."]}, "run_times": {"this_property": ["r²SCAN single point with independent-particle optics (10 atoms, 288 k-points, 134 bands, k·p interpolation between the k-points): 2.0 min on 4 vCPUs (AMD EPYC)."]}}